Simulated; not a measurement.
{"formula": "Sc6MnSn2", "space_group": "P-62m", "property": "orbital make-up of the electronic states", "method": {"name": "r²SCAN, with Löwdin's projections of the states", "program": "our DFT code", "known_error": "In our tests on 61 crystals, our DFT code and VASP agreed within 0.05 eV on a centre and 1 point on a share nine times in ten, but another choice of orbitals often changes a share by 10 to 60% of itself, and typically moves a centre by 0.1 eV, or by 0.3 for an early metal's d and 0.7 for a metal's p."}, "notes": ["Our DFT code projects the states on free atoms' orbitals, made orthogonal by Löwdin's method, and our own script averages over energy, so counts and shares are approximate.", "A shell's centre is the mean energy of the middle 80% of its filled states, over all its element's atoms, and its marks are the means around their 10% and 90% points. Its count includes its share of the bonds, so a formally empty shell has one too.", "Energies are from the Fermi level, and states are counted down to −12 eV, or −17 for Sc 3d, Sn 5s and Sn 5p. A shell may have gaps between its marks, so its centre is a mean and needn't be a level. Weight in a distant band can pull a mark far out, and the centre too.", "Densities of states are of both spins, and are converged to about 5%, except beside narrow peaks and in dips. Those at the Fermi level are averaged over about 0.1 eV, so beside a steep edge they take in its tail.", "The rest of the states lies in shells that aren't named, such as most elements' outer s, or in no orbital, as between the atoms. Most metals' empty p shells aren't projected on, so their neighbours' counts and shares take in part of that weight.", "The d shell of Sc is wide enough to take in part of the neighbours' states, so its weight in the filled states and at the Fermi level can be too high.", "These states are calculated without spin–orbit coupling, which would split Sn 5p.", "The remaining notes are on the crystal's structure and ground state.", "r²SCAN can give a metal moments that are too large, or that the real one lacks, and can choose the wrong order."], "values": {"filled_shells": {"Sc 3d": {"electrons_per_atom": 1.8, "centre_eV": -1.18, "lower_mark_eV": -3.5, "upper_mark_eV": -0.2}, "Mn 3d": {"electrons_per_atom": 5.6, "centre_eV": -2.68, "lower_mark_eV": -3.1, "upper_mark_eV": -0.8}, "Sn 5s": {"electrons_per_atom": 1.4, "centre_eV": -7.54, "lower_mark_eV": -8.3, "upper_mark_eV": -5.1}, "Sn 5p": {"electrons_per_atom": 3.5, "centre_eV": -2.14, "lower_mark_eV": -3.7, "upper_mark_eV": -0.6}}, "states_at_the_fermi_level_per_eV_per_atom": 0.69, "mean_states_per_eV_per_atom_in_ranges_from_the_fermi_level": {"−1.5 to 0 eV": 0.92, "−0.3 to 0 eV": 0.99, "0 to 0.3 eV": 0.49, "0 to 1.5 eV": 1.0}, "shares_at_the_fermi_level_percent": {"Sc 3d": 70, "Mn 3d": 12, "Sn 5p": 9, "the rest": 9}, "states_at_the_fermi_level_per_eV_per_atom_of_its_element": {"Sc 3d": 0.73, "Mn 3d": 0.74, "Sn 5s": 0.008, "Sn 5p": 0.28}}, "structure": {"cell": {"a": 7.732, "c": 3.997}, "sites": [["Sc", "3f", 0.4013, 0, 0], ["Sc", "3g", 0.757, 0, 0.5], ["Mn", "1a", 0, 0, 0], ["Sn", "2d", "1/3", "2/3", 0.5]], "relaxed_in": "r²SCAN", "starting_structure": "a calculated one from the Alexandria database"}, "ground_state": {"method": "r²SCAN", "program": "our DFT code", "energy_above_hull_meV_per_atom": 16, "magnetic_order": "ferrimagnetic"}, "notes_on_the_results": {"notes": ["Within 1.5 eV of the Fermi level the density of states, per eV and atom and averaged over about 0.1 eV, is highest (1.75) at +0.90 eV. Within 1.5 eV of the Fermi level it is lowest (0.31) at +0.30 eV."]}, "run_times": {"this_property": ["Our DFT code, r²SCAN single point with density of states (9 atoms, 324 k-points, 1,700-point k-mesh for the density of states, spin-polarised): 69 s on 16 vCPUs (AMD EPYC)."]}}